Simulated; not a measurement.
{"formula": "V2WMo", "space_group": "F-43m", "property": "plasma frequency and Fermi velocity", "method": {"name": "r²SCAN", "program": "The DFT code and BoltzTraP2 26.3.1", "known_error": "In our tests on 28 metals, its plasma frequencies missed the measured ones by 13% in the median and were mostly too high, most of all in the magnets Fe and FeSn, at 1.7 and 2.6 times the measured."}, "notes": ["BoltzTraP2 interpolated the bands from 120 irreducible k-points. The sums over the Fermi surface are at 300 K, without spin–orbit coupling. The plasma frequency is Drude's, unscreened. All electrons are taken to have one mean free path λ, which isn't calculated. Correlations that make electrons heavier are left out."], "caution": "The crystal's structure or ground state is in some doubt; see the notes after the results.", "values": {"plasma_frequency_eV": 7.25, "rms_fermi_velocity_1e5_m_per_s": 5.53, "resistivity_times_mean_free_path_1e-16_ohm_m2": 6.04}, "structure": {"cell": {"a": 6.141}, "sites": [["V", "4a", 0, 0, 0], ["V", "4c", 0.25, 0.25, 0.25], ["W", "4b", 0.5, 0.5, 0.5], ["Mo", "4d", 0.75, 0.75, 0.75]], "relaxed_in": "r²SCAN", "starting_structure": "a calculated one from the Open Quantum Materials Database"}, "ground_state": {"method": "r²SCAN", "program": "dft", "energy_above_hull_meV_per_atom": 18, "magnetic_order": "none"}, "notes_on_the_results": {"notes": ["On their own k-mesh, these sums have 0.95 states per eV and atom at the Fermi level.", "The remaining notes are on the crystal's structure and ground state.", "Another structure of this formula, one from the Materials Project in space group Fm-3m, lies 8 meV per atom below the crystal."]}, "run_times": {"this_property": ["r²SCAN single point with band energies, 3 runs (4 atoms, 9×9×9 k-mesh): from 8 s (bands at 56 k-points) to 23 s (bands at 320 k-points) on 4 vCPUs (Intel Xeon), summing to 42 s.", "BoltzTraP2, band interpolation and Boltzmann transport, 2 runs (4 atoms, 5 bands): 10 s (56 irreducible k-points) and 11 s (120 irreducible k-points) on 4 vCPUs (AMD EPYC).", "Together these used 4.2 vCPU-minutes."]}}